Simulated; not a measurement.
{"formula": "Rh3Ge", "space_group": "I4/mcm", "property": "Bader charges", "method": {"name": "r²SCAN, with Bader's analysis of the density", "program": "our DFT code", "known_error": "In our tests on over 100 crystals, our DFT code's and VASP's mean charges of an element differed by 0.01 e in the median, and by about 0.3 e at most, in perchlorates, where our DFT code's match a calculation with all the electrons."}, "notes": ["Sites are numbered by element in the order of the structure's list, and are given only where an element's atoms differ by 0.05 e or more.", "A Bader charge is not an oxidation state: in a salt it's usually smaller, and in an alloy it also counts how the atoms share the space.", "Our own script averages the atoms' charges, and gives any maximum of the density on a bond between two like atoms of a non-metal or metalloid to those atoms.", "Electrons between the atoms, as in an electride, count as an atom's unless the density has a maximum there."], "values": {"mean_charges_e": {"Rh": -0.19, "Ge": 0.57}, "charges_of_unlike_sites_e": {"Rh1": -0.22, "Rh2": -0.17}, "mean_basin_volumes_Å3": {"Rh": 14.7, "Ge": 11.6}}, "structure": {"cell": {"a": 5.212, "c": 8.187}, "sites": [["Rh", "4a", 0, 0, 0.25], ["Rh", "8h", 0.1872, 0.6872, 0], ["Ge", "4b", 0, 0.5, 0.25]], "relaxed_in": "r²SCAN", "starting_structure": "a calculated one from the Open Quantum Materials Database"}, "ground_state": {"method": "r²SCAN", "program": "our DFT code", "energy_above_hull_meV_per_atom": 41, "magnetic_order": "none"}, "run_times": {"this_property": ["Our DFT code, r²SCAN single point with Bader charges (8 atoms, 800 k-points): 22 s on 4 vCPUs (AMD EPYC)."]}}